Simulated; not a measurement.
{"formula": "MgZn2Te3", "space_group": "Cc", "property": "point defect", "of": {"defect": "Mn on Mg's site"}, "method": {"name": "r²SCAN+rVV10 supercell at one k-point, searched from several starting structures in PBEsol, corrected for its size, and set against HSE06's band edges", "program": "VASP 6.6.1, with our DFT code for the band edges and the permittivity, and pydefect 0.10.1 for the correction", "known_error": "Twenty-nine levels of Ti to Cu, nearly all in tetrahedral semiconductors, were 0.2 eV from measured ones on average, but both in gaps of over 3.5 eV were 0.8 too high; formation energies were 0.5 eV off for Schottky and Frenkel pairs, nearly all in halides, and a like calculation of neutral oxygen vacancies was 0.8 eV off."}, "notes": ["Charges from +3 to −3 were calculated, in a supercell of 48 atoms whose images lie 11.6 Å apart. There, at one mean-value k-point, away from Γ, VASP relaxed 35 defect structures with PBEsol, and then, with r²SCAN+rVV10, the best at each charge that the defect held. A relaxation stops, often at its first step in the second functional, once it is predicted to gain under 4 meV more in the first or 8 meV in the second, and that gain is counted. One that runs out of steps may have up to 50 meV left. The size correction (after Kumagai and Oba) uses a static permittivity of 9.2 to 9.3 by axis.", "Where Mn has a partly filled d or f shell, its levels are less sure, since r²SCAN misplaces such a shell.", "The remaining notes are on the crystal's structure and ground state.", "The gap in r²SCAN+rVV10 is typically 20 to 30% too narrow, by our tests.", "With spin–orbit coupling a gap in r²SCAN+rVV10 is usually too narrow, so it needn't be nearer the real one than the gap without."], "caution": "Some of these results are doubtful; see the notes after them.", "values": {"host_band_gap_eV": 2.59, "stable_charges": [0], "transition_levels": [], "formation_energy_with_fermi_level_at_valence_band_top_eV": {"0": 0.05, "-1": 2.84, "-2": 6.18}, "formation_energy_with_fermi_level_in_mid_gap_eV": 0.05, "growth_for_these_energies": {"favours_the_defect": "most", "chemical_potentials_from_elements_at_0_K_eV": {"Mn": -0.16, "Mg": -1.08}, "in_equilibrium_with": ["the phases into which the crystal would decompose, in its place", "solid MgTe from the Materials Project", "solid MnTe from our own calculations"]}, "unpaired_electrons": {"0": 5}}, "structure": {"cell": {"a": 7.594, "b": 13.187, "c": 7.57, "beta": 109.24}, "sites": [["Mg", "4a", 0, 0.0854, 0], ["Zn", "4a", 0.0005, 0.2537, 0.4993], ["Zn", "4a", 0.0011, 0.417, -0.0005], ["Te", "4a", 0.3681, 0.4094, 0.1139], ["Te", "4a", 0.3702, 0.2424, 0.6284], ["Te", "4a", 0.3875, 0.082, 0.1295]], "relaxed_in": "r²SCAN+rVV10", "starting_structure": "a calculated one from the Alexandria database"}, "ground_state": {"method": "r²SCAN+rVV10", "program": "our DFT code", "energy_above_hull_meV_per_atom": 15, "magnetic_order": "none"}, "notes_on_the_results": {"notes": ["Aligned by the mean electrostatic potential, HSE06's valence-band top lies 0.27 eV below r²SCAN+rVV10's, and its conduction-band bottom 0.15 eV above r²SCAN+rVV10's, whose gap is 2.17 eV with the supercell's settings. These values leave out spin–orbit coupling, which narrows the ground state's gap by 0.25 eV. Unless it is said below, a deep level stays put while those edges move, so its depth changes by that edge's shift.", "The defect is neutral at every Fermi level, with no level in the gap. No negative state was found to be stable in the gap (though the crossing (0/−1) lies only 0.20 eV inside the conduction band).", "At a charge of 0, with five unpaired electrons and 98% of the atoms' spin on one Mn, it has 4 Te at 2.74 Å, where Mg had 4 Te at 2.77 Å.", "These energies put the crystal 15 meV per atom above its competing phases of other formulas, which is within the functional's error, so it is taken as level with them, which narrows the chemical potentials' range or fixes them.", "With the Fermi level at the valence-band top, the formation energy is 3.09 eV at a charge of +3 and 10.03 eV at −3. By these runs those charges are never stable, and in a larger cell the defect may not keep them.", "Elemental Mn is taken as antiferromagnetic, body-centred cubic δ-Mn. That came out below α-Mn, the real form at room temperature, in the collinear magnetic orders that we calculated.", "Only the nearest neighbours are listed, so longer bonds may be left out. HSE06 often makes so wide a gap too narrow, by a few tenths of an eV or, in the widest, by over 2 eV, so levels may lie further from one edge or both than is given, and one just inside the true gap may be missed. The edges' error also passes into the formation energies of charged states, and of those with a shallow or localised carrier."]}, "run_times": {"this_property": ["Our DFT code, r²SCAN single point, 2 runs (12 atoms): 14 s (3×3×3 k-mesh) and 23 s (5×5×5 k-mesh) on 4 vCPUs.", "Our DFT code, r²SCAN single point with band energies, 3 runs (12 atoms): from 13 s (3×3×3 k-mesh, bands at 5 k-points) to 76 s (4×4×4 k-mesh, bands at 4 k-points) on 4 vCPUs, summing to 1.9 min.", "Our DFT code, HSE06 single point with band energies (12 atoms, 3×3×3 k-mesh, bands at 3 k-points): 2.2 min on 16 vCPUs (AMD EPYC).", "Our DFT code, r²SCAN DFPT Γ-point phonons, permittivity and Born charges with their ground state (12 atoms, 36 k-points, 6×6×6 k-mesh for the density and further k-points of its own for the field's response): 9 s on one H100 GPU.", "pydefect, finite-size charge corrections, 38 runs: 2 to 3 s each on 4 vCPUs, summing to 79 s.", "Its runs, timed or not, include those on the perfect crystal, and any on an element, but not those behind its hull of competing phases."]}}